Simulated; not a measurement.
{"formula": "CaP6N12H4", "space_group": "Cmce", "property": "infrared spectrum", "method": {"name": "r²SCAN, from the harmonic vibrations at Γ and the Born charges", "program": "dft", "known_error": "In our tests of r²SCAN on 200 measured infrared and Raman lines of 41 crystals, half of the frequencies were within 1.6% and nine in ten within 7%, soft ones worst, but no intensity was compared with a measurement."}, "notes": ["By symmetry, the optical modes are 18Ag + 15B1g + 15B2g + 18B3g, seen in Raman spectra alone; 19B1u + 19B2u + 15B3u, seen in infrared spectra alone; and 16Au, seen in neither.", "Only a few kinds of bond are examined in naming a mode's motion, so it may also stretch others.", "The lines are at their harmonic, transverse frequencies. Stability away from Γ wasn't calculated. Intensities are areas, averaged over directions and for a mole of the formula as it's written. A relative one has the largest as 100, and is null where symmetry forbids the line. Brackets give the direction of the field that is absorbed. Only the main shares of the kinetic energy are given.", "Harmonic stretches of bonds to H lie several per cent above the real ones.", "The remaining notes are on the crystal's structure and ground state.", "The gap in r²SCAN is typically 20 to 30% too narrow, by our tests."], "caution": "Some of these results are doubtful; see the notes after them.", "structure": {"cell": {"a": 8.618, "b": 4.91, "c": 22.331}, "sites": [["Ca", "4a", 0, 0, 0], ["P", "8f", 0, 0.0816, 0.2869], ["P", "16g", 0.164, 0.0051, 0.5936], ["N", "8f", 0, 0.0998, 0.4311], ["N", "8f", 0, 0.0968, 0.7725], ["N", "16g", 0.1501, 0.009, 0.3307], ["N", "16g", 0.1946, 0.185, 0.0728], ["H", "16g", 0.2548, 0.001, 0.6904]], "relaxed_in": "r²SCAN", "starting_structure": "a calculated one from the Materials Project"}, "values": {"infrared_active_lines": 53, "strongest_line_cm-1": 1090, "its_intensity_km_per_mol": 4056, "total_intensity_km_per_mol": 26937, "highest_polar_longitudinal_frequency_cm-1": 3418, "lines": [{"frequency_cm-1": 57, "symmetry": "B1g", "relative_intensity": null, "raman_active": true, "kinetic_energy": "P 51%, N 47%"}, {"frequency_cm-1": 59, "symmetry": "Ag", "relative_intensity": null, "raman_active": true, "kinetic_energy": "P 51%, N 47%"}, {"frequency_cm-1": 83, "symmetry": "B1u (∥ c)", "relative_intensity": 0, "raman_active": false, "kinetic_energy": "P 43%, N 38%, Ca 19%"}, {"frequency_cm-1": 84, "symmetry": "Au", "relative_intensity": null, "raman_active": false, "kinetic_energy": "P 42%, N 36%, Ca 21%"}, {"frequency_cm-1": 105, "symmetry": "B3g", "relative_intensity": null, "raman_active": true, "kinetic_energy": "P 53%, N 45%"}, {"frequency_cm-1": 114, "symmetry": "B2u (∥ b)", "relative_intensity": 0, "raman_active": false, "kinetic_energy": "N 42%, P 41%, Ca 16%"}, {"frequency_cm-1": 115, "symmetry": "B2g", "relative_intensity": null, "raman_active": true, "kinetic_energy": "P 53%, N 46%"}, {"frequency_cm-1": 118, "symmetry": "B3g", "relative_intensity": null, "raman_active": true, "kinetic_energy": "P 53%, N 47%"}, {"frequency_cm-1": 152, "symmetry": "Ag", "relative_intensity": null, "raman_active": true, "kinetic_energy": "P 51%, N 47%"}, {"frequency_cm-1": 153, "symmetry": "B2u (∥ b)", "relative_intensity": 0, "raman_active": false, "kinetic_energy": "N 44%, P 38%"}, {"frequency_cm-1": 167, "symmetry": "B3u (∥ a)", "relative_intensity": 4, "raman_active": false, "kinetic_energy": "Ca 71%, N 17%"}, {"frequency_cm-1": 172, "symmetry": "Au", "relative_intensity": null, "raman_active": false, "kinetic_energy": "Ca 48%, N 44%"}, {"frequency_cm-1": 174, "symmetry": "B1u (∥ c)", "relative_intensity": 0, "raman_active": false, "kinetic_energy": "Ca 76%, N 15%"}, {"frequency_cm-1": 174, "symmetry": "B2u (∥ b)", "relative_intensity": 6, "raman_active": false, "kinetic_energy": "Ca 77%"}, {"frequency_cm-1": 188, "symmetry": "Ag", "relative_intensity": null, "raman_active": true, "kinetic_energy": "N 53%, P 42%"}, {"frequency_cm-1": 198, "symmetry": "B1g", "relative_intensity": null, "raman_active": true, "kinetic_energy": "N 54%, P 44%"}, {"frequency_cm-1": 200, "symmetry": "B3u (∥ a)", "relative_intensity": 0, "raman_active": false, "kinetic_energy": "N 51%, P 35%"}, {"frequency_cm-1": 200, "symmetry": "B2g", "relative_intensity": null, "raman_active": true, "kinetic_energy": "N 97%"}, {"frequency_cm-1": 204, "symmetry": "Au", "relative_intensity": null, "raman_active": false, "kinetic_energy": "N 65%, Ca 29%"}, {"frequency_cm-1": 240, "symmetry": "B1u (∥ c)", "relative_intensity": 11, "raman_active": false, "kinetic_energy": "Ca 81%"}, {"frequency_cm-1": 261, "symmetry": "B3u (∥ a)", "relative_intensity": 0, "raman_active": false, "kinetic_energy": "N 86%", "motion": "shifts NH groups"}, {"frequency_cm-1": 265, "symmetry": "Au", "relative_intensity": null, "raman_active": false, "kinetic_energy": "N 70%, P 25%"}, {"frequency_cm-1": 266, "symmetry": "B1g", "relative_intensity": null, "raman_active": true, "kinetic_energy": "N 91%", "motion": "shifts NH groups"}, {"frequency_cm-1": 270, "symmetry": "B2g", "relative_intensity": null, "raman_active": true, "kinetic_energy": "N 67%, P 27%"}, {"frequency_cm-1": 277, "symmetry": "B1u (∥ c)", "relative_intensity": 0, "raman_active": false, "kinetic_energy": "N 60%, H 23%"}, {"frequency_cm-1": 283, "symmetry": "B2u (∥ b)", "relative_intensity": 0, "raman_active": false, "kinetic_energy": "Ca 74%, N 18%"}, {"frequency_cm-1": 287, "symmetry": "B3g", "relative_intensity": null, "raman_active": true, "kinetic_energy": "N 62%, H 27%"}, {"frequency_cm-1": 337, "symmetry": "B2u (∥ b)", "relative_intensity": 6, "raman_active": false, "kinetic_energy": "N 87%"}, {"frequency_cm-1": 338, "symmetry": "B1u (∥ c)", "relative_intensity": 0, "raman_active": false, "kinetic_energy": "N 77%, P 17%"}, {"frequency_cm-1": 339, "symmetry": "Ag", "relative_intensity": null, "raman_active": true, "kinetic_energy": "N 88%"}, {"frequency_cm-1": 341, "symmetry": "B3g", "relative_intensity": null, "raman_active": true, "kinetic_energy": "N 73%, P 18%"}, {"frequency_cm-1": 362, "symmetry": "B2u (∥ b)", "relative_intensity": 13, "raman_active": false, "kinetic_energy": "N 39%, H 37%, P 20%"}, {"frequency_cm-1": 367, "symmetry": "B1g", "relative_intensity": null, "raman_active": true, "kinetic_energy": "N 76%, P 21%"}, {"frequency_cm-1": 368, "symmetry": "B3u (∥ a)", "relative_intensity": 4, "raman_active": false, "kinetic_energy": "N 77%, P 20%"}, {"frequency_cm-1": 369, "symmetry": "Ag", "relative_intensity": null, "raman_active": true, "kinetic_energy": "H 51%, N 32%, P 17%"}, {"frequency_cm-1": 371, "symmetry": "B2g", "relative_intensity": null, "raman_active": true, "kinetic_energy": "N 57%, P 37%"}, {"frequency_cm-1": 371, "symmetry": "Au", "relative_intensity": null, "raman_active": false, "kinetic_energy": "N 57%, P 36%"}, {"frequency_cm-1": 382, "symmetry": "B1u (∥ c)", "relative_intensity": 3, "raman_active": false, "kinetic_energy": "H 53%, N 34%", "motion": "turns NH groups"}, {"frequency_cm-1": 388, "symmetry": "B3g", "relative_intensity": null, "raman_active": true, "kinetic_energy": "H 54%, N 30%, P 16%", "motion": "turns NH groups"}, {"frequency_cm-1": 403, "symmetry": "B2g", "relative_intensity": null, "raman_active": true, "kinetic_energy": "P 57%, N 41%"}, {"frequency_cm-1": 408, "symmetry": "Au", "relative_intensity": null, "raman_active": false, "kinetic_energy": "P 52%, N 45%"}, {"frequency_cm-1": 412, "symmetry": "B1u (∥ c)", "relative_intensity": 0, "raman_active": false, "kinetic_energy": "N 74%"}, {"frequency_cm-1": 415, "symmetry": "B2u (∥ b)", "relative_intensity": 11, "raman_active": false, "kinetic_energy": "H 47%, N 42%"}, {"frequency_cm-1": 421, "symmetry": "Ag", "relative_intensity": null, "raman_active": true, "kinetic_energy": "N 54%, H 33%"}, {"frequency_cm-1": 422, "symmetry": "B2u (∥ b)", "relative_intensity": 2, "raman_active": false, "kinetic_energy": "N 87%"}, {"frequency_cm-1": 423, "symmetry": "B3g", "relative_intensity": null, "raman_active": true, "kinetic_energy": "N 88%"}, {"frequency_cm-1": 426, "symmetry": "B3u (∥ a)", "relative_intensity": 0, "raman_active": false, "kinetic_energy": "N 68%, P 23%"}, {"frequency_cm-1": 428, "symmetry": "B1g", "relative_intensity": null, "raman_active": true, "kinetic_energy": "P 49%, N 48%"}, {"frequency_cm-1": 430, "symmetry": "Ag", "relative_intensity": null, "raman_active": true, "kinetic_energy": "N 91%"}, {"frequency_cm-1": 440, "symmetry": "Au", "relative_intensity": null, "raman_active": false, "kinetic_energy": "N 71%, P 20%"}, {"frequency_cm-1": 442, "symmetry": "B3u (∥ a)", "relative_intensity": 6, "raman_active": false, "kinetic_energy": "P 51%, N 43%"}, {"frequency_cm-1": 445, "symmetry": "B1g", "relative_intensity": null, "raman_active": true, "kinetic_energy": "N 66%, P 24%"}, {"frequency_cm-1": 448, "symmetry": "B2g", "relative_intensity": null, "raman_active": true, "kinetic_energy": "N 78%"}, {"frequency_cm-1": 449, "symmetry": "B1u (∥ c)", "relative_intensity": 0, "raman_active": false, "kinetic_energy": "N 71%, P 21%"}, {"frequency_cm-1": 455, "symmetry": "B3g", "relative_intensity": null, "raman_active": true, "kinetic_energy": "N 77%, P 18%"}, {"frequency_cm-1": 500, "symmetry": "B2u (∥ b)", "relative_intensity": 14, "raman_active": false, "kinetic_energy": "N 63%, P 35%"}, {"frequency_cm-1": 501, "symmetry": "Ag", "relative_intensity": null, "raman_active": true, "kinetic_energy": "N 64%, P 34%"}, {"frequency_cm-1": 556, "symmetry": "B1u (∥ c)", "relative_intensity": 2, "raman_active": false, "kinetic_energy": "N 55%, P 44%"}, {"frequency_cm-1": 559, "symmetry": "B3g", "relative_intensity": null, "raman_active": true, "kinetic_energy": "N 57%, P 42%"}, {"frequency_cm-1": 563, "symmetry": "B2u (∥ b)", "relative_intensity": 13, "raman_active": false, "kinetic_energy": "N 55%, P 43%"}, {"frequency_cm-1": 565, "symmetry": "Ag", "relative_intensity": null, "raman_active": true, "kinetic_energy": "N 57%, P 41%"}, {"frequency_cm-1": 578, "symmetry": "B3u (∥ a)", "relative_intensity": 15, "raman_active": false, "kinetic_energy": "P 46%, N 39%, H 15%"}, {"frequency_cm-1": 580, "symmetry": "B1g", "relative_intensity": null, "raman_active": true, "kinetic_energy": "P 45%, N 40%, H 15%"}, {"frequency_cm-1": 583, "symmetry": "Au", "relative_intensity": null, "raman_active": false, "kinetic_energy": "P 48%, N 43%"}, {"frequency_cm-1": 584, "symmetry": "B2g", "relative_intensity": null, "raman_active": true, "kinetic_energy": "P 47%, N 45%"}, {"frequency_cm-1": 594, "symmetry": "B1u (∥ c)", "relative_intensity": 16, "raman_active": false, "kinetic_energy": "N 56%, P 43%"}, {"frequency_cm-1": 613, "symmetry": "B3g", "relative_intensity": null, "raman_active": true, "kinetic_energy": "N 50%, P 49%"}, {"frequency_cm-1": 660, "symmetry": "B1g", "relative_intensity": null, "raman_active": true, "kinetic_energy": "H 64%, N 28%", "motion": "turns NH groups"}, {"frequency_cm-1": 661, "symmetry": "B3u (∥ a)", "relative_intensity": 3, "raman_active": false, "kinetic_energy": "H 64%, N 28%", "motion": "turns NH groups"}, {"frequency_cm-1": 663, "symmetry": "Ag", "relative_intensity": null, "raman_active": true, "kinetic_energy": "P 51%, N 49%"}, {"frequency_cm-1": 663, "symmetry": "B2u (∥ b)", "relative_intensity": 14, "raman_active": false, "kinetic_energy": "P 51%, N 49%"}, {"frequency_cm-1": 683, "symmetry": "B2g", "relative_intensity": null, "raman_active": true, "kinetic_energy": "H 66%, N 25%", "motion": "turns NH groups"}, {"frequency_cm-1": 683, "symmetry": "Au", "relative_intensity": null, "raman_active": false, "kinetic_energy": "H 66%, N 25%", "motion": "turns NH groups"}, {"frequency_cm-1": 710, "symmetry": "B1u (∥ c)", "relative_intensity": 11, "raman_active": false, "kinetic_energy": "N 81%, P 16%"}, {"frequency_cm-1": 721, "symmetry": "B3g", "relative_intensity": null, "raman_active": true, "kinetic_energy": "N 89%"}, {"frequency_cm-1": 729, "symmetry": "Ag", "relative_intensity": null, "raman_active": true, "kinetic_energy": "N 91%", "motion": "shifts NH groups"}, {"frequency_cm-1": 729, "symmetry": "B2u (∥ b)", "relative_intensity": 3, "raman_active": false, "kinetic_energy": "N 91%", "motion": "shifts NH groups"}, {"frequency_cm-1": 775, "symmetry": "B2g", "relative_intensity": null, "raman_active": true, "kinetic_energy": "N 47%, P 39%", "motion": "stretches P–N"}, {"frequency_cm-1": 775, "symmetry": "Au", "relative_intensity": null, "raman_active": false, "kinetic_energy": "N 47%, P 40%", "motion": "stretches P–N"}, {"frequency_cm-1": 776, "symmetry": "B1g", "relative_intensity": null, "raman_active": true, "kinetic_energy": "N 53%, P 40%", "motion": "stretches P–N"}, {"frequency_cm-1": 777, "symmetry": "B3u (∥ a)", "relative_intensity": 2, "raman_active": false, "kinetic_energy": "N 52%, P 40%", "motion": "stretches P–N"}, {"frequency_cm-1": 798, "symmetry": "B1u (∥ c)", "relative_intensity": 36, "raman_active": false, "kinetic_energy": "N 52%, P 46%", "motion": "stretches P–N"}, {"frequency_cm-1": 820, "symmetry": "B1u (∥ c)", "relative_intensity": 0, "raman_active": false, "kinetic_energy": "P 58%, N 41%", "motion": "stretches P–N"}, {"frequency_cm-1": 820, "symmetry": "B3g", "relative_intensity": null, "raman_active": true, "kinetic_energy": "P 59%, N 40%", "motion": "stretches P–N"}, {"frequency_cm-1": 832, "symmetry": "B3u (∥ a)", "relative_intensity": 18, "raman_active": false, "kinetic_energy": "P 64%, N 36%", "motion": "stretches P–N"}, {"frequency_cm-1": 832, "symmetry": "Au", "relative_intensity": null, "raman_active": false, "kinetic_energy": "P 64%, N 35%", "motion": "stretches P–N"}, {"frequency_cm-1": 837, "symmetry": "B3g", "relative_intensity": null, "raman_active": true, "kinetic_energy": "N 57%, P 41%", "motion": "stretches P–N"}, {"frequency_cm-1": 843, "symmetry": "B1g", "relative_intensity": null, "raman_active": true, "kinetic_energy": "P 64%, N 36%", "motion": "stretches P–N"}, {"frequency_cm-1": 843, "symmetry": "B2g", "relative_intensity": null, "raman_active": true, "kinetic_energy": "P 64%, N 35%", "motion": "stretches P–N"}, {"frequency_cm-1": 843, "symmetry": "B2u (∥ b)", "relative_intensity": 8, "raman_active": false, "kinetic_energy": "P 63%, N 36%", "motion": "stretches P–N"}, {"frequency_cm-1": 850, "symmetry": "Ag", "relative_intensity": null, "raman_active": true, "kinetic_energy": "P 55%, N 44%", "motion": "stretches P–N"}, {"frequency_cm-1": 861, "symmetry": "B1u (∥ c)", "relative_intensity": 4, "raman_active": false, "kinetic_energy": "P 67%, N 32%", "motion": "stretches P–N"}, {"frequency_cm-1": 870, "symmetry": "B2u (∥ b)", "relative_intensity": 8, "raman_active": false, "kinetic_energy": "P 49%, N 47%", "motion": "stretches P–N"}, {"frequency_cm-1": 879, "symmetry": "Ag", "relative_intensity": null, "raman_active": true, "kinetic_energy": "P 56%, N 40%", "motion": "stretches P–N"}, {"frequency_cm-1": 880, "symmetry": "B3g", "relative_intensity": null, "raman_active": true, "kinetic_energy": "P 59%, N 38%", "motion": "stretches P–N"}, {"frequency_cm-1": 910, "symmetry": "B1g", "relative_intensity": null, "raman_active": true, "kinetic_energy": "N 63%, P 25%", "motion": "shifts NH groups"}, {"frequency_cm-1": 910, "symmetry": "B3u (∥ a)", "relative_intensity": 30, "raman_active": false, "kinetic_energy": "N 63%, P 25%", "motion": "shifts NH groups"}, {"frequency_cm-1": 913, "symmetry": "B2g", "relative_intensity": null, "raman_active": true, "kinetic_energy": "N 64%, P 25%", "motion": "shifts NH groups"}, {"frequency_cm-1": 914, "symmetry": "Au", "relative_intensity": null, "raman_active": false, "kinetic_energy": "N 64%, P 25%", "motion": "shifts NH groups"}, {"frequency_cm-1": 940, "symmetry": "B1u (∥ c)", "relative_intensity": 41, "raman_active": false, "kinetic_energy": "N 66%, H 20%", "motion": "shifts NH groups"}, {"frequency_cm-1": 1013, "symmetry": "B3g", "relative_intensity": null, "raman_active": true, "kinetic_energy": "N 52%, P 26%, H 22%", "motion": "shifts NH groups"}, {"frequency_cm-1": 1027, "symmetry": "B2u (∥ b)", "relative_intensity": 5, "raman_active": false, "kinetic_energy": "N 53%, P 27%, H 21%", "motion": "shifts NH groups"}, {"frequency_cm-1": 1027, "symmetry": "Ag", "relative_intensity": null, "raman_active": true, "kinetic_energy": "N 53%, P 27%, H 21%", "motion": "shifts NH groups"}, {"frequency_cm-1": 1090, "symmetry": "Ag", "relative_intensity": null, "raman_active": true, "kinetic_energy": "N 81%, P 19%", "motion": "stretches P–N"}, {"frequency_cm-1": 1090, "symmetry": "B3g", "relative_intensity": null, "raman_active": true, "kinetic_energy": "N 81%, P 19%", "motion": "stretches P–N"}, {"frequency_cm-1": 1090, "symmetry": "B1u (∥ c)", "relative_intensity": 0, "raman_active": false, "kinetic_energy": "N 81%, P 19%", "motion": "stretches P–N"}, {"frequency_cm-1": 1090, "symmetry": "B2u (∥ b)", "relative_intensity": 100, "raman_active": false, "kinetic_energy": "N 81%, P 19%", "motion": "stretches P–N"}, {"frequency_cm-1": 1107, "symmetry": "B1g", "relative_intensity": null, "raman_active": true, "kinetic_energy": "N 79%, P 21%", "motion": "stretches P–N"}, {"frequency_cm-1": 1107, "symmetry": "B2g", "relative_intensity": null, "raman_active": true, "kinetic_energy": "N 79%, P 21%", "motion": "stretches P–N"}, {"frequency_cm-1": 1108, "symmetry": "B3u (∥ a)", "relative_intensity": 98, "raman_active": false, "kinetic_energy": "N 79%, P 21%", "motion": "stretches P–N"}, {"frequency_cm-1": 1108, "symmetry": "Au", "relative_intensity": null, "raman_active": false, "kinetic_energy": "N 79%, P 21%", "motion": "stretches P–N"}, {"frequency_cm-1": 1137, "symmetry": "B2u (∥ b)", "relative_intensity": 52, "raman_active": false, "kinetic_energy": "N 82%, P 18%", "motion": "stretches P–N"}, {"frequency_cm-1": 1137, "symmetry": "Ag", "relative_intensity": null, "raman_active": true, "kinetic_energy": "N 82%, P 18%", "motion": "stretches P–N"}, {"frequency_cm-1": 1162, "symmetry": "B1g", "relative_intensity": null, "raman_active": true, "kinetic_energy": "N 96%", "motion": "stretches P–N"}, {"frequency_cm-1": 1163, "symmetry": "B2g", "relative_intensity": null, "raman_active": true, "kinetic_energy": "N 95%", "motion": "stretches P–N"}, {"frequency_cm-1": 1165, "symmetry": "B3u (∥ a)", "relative_intensity": 0, "raman_active": false, "kinetic_energy": "N 96%", "motion": "stretches P–N"}, {"frequency_cm-1": 1165, "symmetry": "Au", "relative_intensity": null, "raman_active": false, "kinetic_energy": "N 96%", "motion": "stretches P–N"}, {"frequency_cm-1": 1241, "symmetry": "B1u (∥ c)", "relative_intensity": 8, "raman_active": false, "kinetic_energy": "N 84%", "motion": "stretches P–N"}, {"frequency_cm-1": 1249, "symmetry": "B3g", "relative_intensity": null, "raman_active": true, "kinetic_energy": "N 77%", "motion": "stretches P–N"}, {"frequency_cm-1": 1294, "symmetry": "B3u (∥ a)", "relative_intensity": 10, "raman_active": false, "kinetic_energy": "H 82%, N 17%", "motion": "turns NH groups"}, {"frequency_cm-1": 1294, "symmetry": "B1g", "relative_intensity": null, "raman_active": true, "kinetic_energy": "H 82%, N 17%", "motion": "turns NH groups"}, {"frequency_cm-1": 1318, "symmetry": "Au", "relative_intensity": null, "raman_active": false, "kinetic_energy": "H 83%, N 16%", "motion": "turns NH groups"}, {"frequency_cm-1": 1318, "symmetry": "B2g", "relative_intensity": null, "raman_active": true, "kinetic_energy": "H 83%, N 16%", "motion": "turns NH groups"}, {"frequency_cm-1": 1352, "symmetry": "B1u (∥ c)", "relative_intensity": 25, "raman_active": false, "kinetic_energy": "H 73%, N 21%", "motion": "turns NH groups"}, {"frequency_cm-1": 1371, "symmetry": "B2u (∥ b)", "relative_intensity": 1, "raman_active": false, "kinetic_energy": "H 74%, N 22%", "motion": "turns NH groups"}, {"frequency_cm-1": 1372, "symmetry": "Ag", "relative_intensity": null, "raman_active": true, "kinetic_energy": "H 74%, N 22%", "motion": "turns NH groups"}, {"frequency_cm-1": 1384, "symmetry": "B3g", "relative_intensity": null, "raman_active": true, "kinetic_energy": "H 59%, N 31%", "motion": "turns NH groups"}, {"frequency_cm-1": 3401, "symmetry": "B1g", "relative_intensity": null, "raman_active": true, "kinetic_energy": "H 93%", "motion": "stretches N–H"}, {"frequency_cm-1": 3401, "symmetry": "B3u (∥ a)", "relative_intensity": 47, "raman_active": false, "kinetic_energy": "H 93%", "motion": "stretches N–H"}, {"frequency_cm-1": 3401, "symmetry": "B2g", "relative_intensity": null, "raman_active": true, "kinetic_energy": "H 93%", "motion": "stretches N–H"}, {"frequency_cm-1": 3401, "symmetry": "Au", "relative_intensity": null, "raman_active": false, "kinetic_energy": "H 93%", "motion": "stretches N–H"}, {"frequency_cm-1": 3407, "symmetry": "B2u (∥ b)", "relative_intensity": 2, "raman_active": false, "kinetic_energy": "H 93%", "motion": "stretches N–H"}, {"frequency_cm-1": 3407, "symmetry": "Ag", "relative_intensity": null, "raman_active": true, "kinetic_energy": "H 93%", "motion": "stretches N–H"}, {"frequency_cm-1": 3410, "symmetry": "B1u (∥ c)", "relative_intensity": 7, "raman_active": false, "kinetic_energy": "H 93%", "motion": "stretches N–H"}, {"frequency_cm-1": 3413, "symmetry": "B3g", "relative_intensity": null, "raman_active": true, "kinetic_energy": "H 93%", "motion": "stretches N–H"}]}, "ground_state": {"method": "r²SCAN", "program": "dft", "energy_above_hull_meV_per_atom": 0, "magnetic_order": "none"}, "notes_on_the_results": {"notes": ["The second strongest line, at 1108 cm⁻¹, is 98% as strong as the strongest, so a small error could make them change places.", "The Born charges, as means over directions and each element's atoms, are 2.67 for Ca, 3.79 for P, −2.26 for N and 0.44 for H. A line's dipole needn't follow from the mean Born charges, since their principal values run from −4.13 to −1.32 for N and from 0.15 to 0.70 for H."]}, "run_times": {"this_property": ["r²SCAN DFPT Γ-point phonons, permittivity and Born charges with their ground state (46 atoms, 25 k-points, further k-points of its own for the field's response): 3.0 min on 16 vCPUs (Intel Xeon)."]}}